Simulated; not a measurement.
{"series": "A radical breaks one of a surface atom's bonds (the etchant: X; the surface: Si(100)-(2×1), with one X on each dimer atom; the site: 1; the bond: to *Ge (a back bond); the atom's end groups: X; the atom's bonds to the solid: 3; the atom that the radical attacks: the reacting one; the atom's replaced neighbours: 3 Ge)", "what_changes": "the halogen X", "about": "These values are gathered from the members' own records, and the series may have further members that aren't given here. A pair of members is compared in the methods that have both. The methods disagree on it if two put it in opposite orders, each by more than any stated margin, and it's otherwise too close to tell if one is within that margin. Signs are counted likewise. A percentage is null where the mean size is within the margin. Agreement between methods doesn't show that they're right.", "quantities": [{"quantity": "the reaction energy, in eV", "methods_and_checks": [{"for": ["F"], "about": "Plane-wave PAW DFT on slabs in the DFT code, with no zero-point terms. A learned potential proposed the structures, r²SCAN+rVV10 converged them, and any other method is a single point on those. For five abstractions of H from silanes and germane by H or Br atoms in the gas, whose measured activation energies are 0.03 to 0.22 eV, r²SCAN+rVV10 and HSE06-D3(BJ) gave no barrier, and CCSD(T) on r²SCAN+rVV10's paths was 67% too low, so all missed our mark. The highest step of one atom's removal didn't predict the measured activation energies of eight whole etches of Si and SiO₂, and missed our mark. Three of those, all by halogens or their atoms, had a stage for which no path to a stable product was found, and the other five were off by 0.8 eV on average (about 80%). RPBE has no dispersion term, so can put a state that dispersion binds, as it does a large adsorbed molecule, far too high. The methods' agreement is therefore also counted without it. A value “on a cluster” is a hybrid's on the slab, corrected to the named method on a cluster that is cut from it, and so isn't independent of that hybrid's."}, {"for": ["Cl"], "about": "Plane-wave PAW DFT on slabs in the DFT code, with no zero-point terms. A learned potential proposed the structures, r²SCAN+rVV10 converged them, and any other method is a single point on those. For five abstractions of H from silanes and germane by H or Br atoms in the gas, whose measured activation energies are 0.03 to 0.22 eV, r²SCAN+rVV10 and HSE06-D3(BJ) gave no barrier, and CCSD(T) on r²SCAN+rVV10's paths was 67% too low, so all missed our mark. The highest step of one atom's removal didn't predict the measured activation energies of eight whole etches of Si and SiO₂, and missed our mark. Three of those, all by halogens or their atoms, had a stage for which no path to a stable product was found, and the other five were off by 0.8 eV on average (about 80%). RPBE has no dispersion term, so can put a state that dispersion binds, as it does a large adsorbed molecule, far too high. The methods' agreement is therefore also counted without it."}], "members": [{"member": "F", "note": "Its own record lists a doubt.", "r²SCAN+rVV10": -3.92, "HSE06-D3(BJ)": -3.63, "rev-vdW-DF2": -4.08, "RPBE": -3.57, "ωB97M-V on a cluster": -3.81}, {"member": "Cl", "note": "Its own record lists a doubt. One of its states has partly filled levels, and so no true spin state.", "r²SCAN+rVV10": -1.6, "HSE06-D3(BJ)": -1.5, "rev-vdW-DF2": -1.64, "RPBE": -0.92}], "agreement": {"margin": 0.03, "all methods but RPBE and ωB97M-V on a cluster": {"on_each_member's_sign": {"agree": 2, "disagree": 0}, "on_each_pair's_order": {"agree": 1, "disagree": 0}}, "all methods": {"on_each_member's_sign": {"agree": 2, "disagree": 0}, "on_each_pair's_order": {"agree": 1, "disagree": 0}}, "HSE06-D3(BJ) against r²SCAN+rVV10": {"on_each_member's_sign": {"agree": 2, "disagree": 0}, "on_each_pair's_order": {"agree": 1, "disagree": 0}, "mean_difference": 0.195, "mean_absolute_difference_as_percent_of_the_mean_size": 7.1, "mean_absolute_difference_in_changes_between_members_as_percent_of_their_mean_size": 8.2}, "rev-vdW-DF2 against r²SCAN+rVV10": {"on_each_member's_sign": {"agree": 2, "disagree": 0}, "on_each_pair's_order": {"agree": 1, "disagree": 0}, "mean_difference": -0.1, "mean_absolute_difference_as_percent_of_the_mean_size": 3.6, "mean_absolute_difference_in_changes_between_members_as_percent_of_their_mean_size": 5.2}, "RPBE against r²SCAN+rVV10": {"on_each_member's_sign": {"agree": 2, "disagree": 0}, "on_each_pair's_order": {"agree": 1, "disagree": 0}, "mean_difference": 0.515, "mean_absolute_difference_as_percent_of_the_mean_size": 18.7, "mean_absolute_difference_in_changes_between_members_as_percent_of_their_mean_size": 14.2}}}]}